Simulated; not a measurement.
{"material": "amorphous Si₇₆Al₂₄ oxide", "family": "silicate glasses and oxynitrides", "design": {"base": "Si", "second": "Al", "second_percent": 24, "third": null, "third_percent": 0, "fourth": null, "fourth_percent": 0, "nitrogen": 0}, "nominal_atomic_percent": {"Al": 8.33, "O": 65.28, "Si": 26.39}, "method": "One cell of this glass, which learned potentials quenched from the melt and DFT then relaxed. One cell's values scatter about the glass's. Springs kept the hot anions from pairing. So fast a quench leaves more disorder than a real glass has, and the composition may really crystallise or unmix. VASP then calculated the cells in r²SCAN+rVV10 at one k-point, without spin. A learned potential proposes how the ions follow a strain or a field, and directions in which it slides are pinned. That can leave one cell's modulus a fifth too high. The moduli are Voigt's averages, an upper bound. Neighbours are counted within 1.32 times the cation's usual distance to its three nearest anions, and their means are over the cations. The mean bond length averages each kind of bond's median. The formation energy is from the elements' crystals and molecules, with no correction. The electrons' responses are plain r²SCAN's. The spectrum is of independent electrons on a finer mesh, with the empty bands raised by HSE06's shift. Tauc's line is fitted where α is 30,000 to 200,000 per cm, and no gap is given where it ends well below the cells' lowest transitions. The index is at 633 nm, from ε∞ in a finite field, with that spectrum's dispersion.", "check_against_measurements": {"summary": "Against measurements on dense films and bulk glasses of oxides and oxynitrides, this method's mean error, and its root-mean-square error in a change, were: density 1% low and 5% (45 cases); Young's modulus 18% low and 21% (29 cases); index 1% high and 3% (34 cases); dielectric constant κ 3% low and 37% (76 cases); Tauc gap 13% low and 23% (31 cases, and 1 with no value). Over amorphous materials of all sorts, they were 1% high and 2% for 50 bond lengths, and 1% high and 13% for 53 coordination numbers. No formation energy or thermal conductivity was compared.", "properties": {"density": {"bar": "met", "least_change_taken_as_resolved": "12%"}, "Young's modulus": {"bar": "missed, with an error in a change of 21% (23% among films), against a bar of 11% and 64% for predicting no change", "least_change_taken_as_resolved": "26%"}, "refractive index": {"bar": "missed, with an error in a change of 4.1% among films, against a bar of 3.5% and 19% for predicting no change", "least_change_taken_as_resolved": "7%"}, "dielectric constant κ": {"bar": "missed, with an error in a change of 37% (45% among films), against a bar of 15% and 90% for predicting no change", "least_change_taken_as_resolved": "57%"}, "Tauc gap": {"bar": "missed, with an error in a change of 23%, against a bar of 9% and 39% for predicting no change", "least_change_taken_as_resolved": "26%"}, "mean bond length": {"bar": "missed, with an error in a change of 2.7% among films, against a bar of 2% and 22% for predicting no change", "least_change_taken_as_resolved": "4%"}, "mean coordination number": {"bar": "missed, with an error in a change of 13% (15% among films), against a bar of 10% and 69% for predicting no change", "least_change_taken_as_resolved": "17%"}}}, "atoms_in_the_cell": {"Al": 8, "O": 64, "Si": 26}, "density_g_per_cm3": 2.471, "youngs_modulus_gpa": 71.39, "mean_coordination": 4.029, "mean_bond_length_angstrom": 1.649, "formation_energy_ev_per_atom": -2.971, "bulk_modulus_gpa": 52.529, "shear_modulus_gpa": 28.029, "failures": [], "structure_from_the_learned_potential": {"cubic_cell_side_angstrom": 11.003, "positions_angstrom": {"Al": [[10.043, 5.523, 4.076], [7.049, 9.345, 3.206], [1.426, 6.344, 6.563], [9.35, 7.409, 2.028], [5.257, 2.202, 2.602], [4.511, 5.282, 6.957], [4.573, 6.746, 10.28], [6.092, 2.96, 7.992]], "O": [[8.598, 0.704, 6.104], [10.232, 4.723, 9.507], [6.398, 2.897, 9.685], [5.481, 7.549, 5.613], [2.991, 5.781, 6.429], [1.419, 0.457, 1.754], [9.522, 3.095, 6.678], [0.913, 6.027, 8.188], [0.764, 5.558, 4.903], [1.714, 4.777, 2.372], [6.057, 7.654, 10.119], [8.121, 3.865, 0.404], [10.342, 1.114, 3.096], [0.169, 1.076, 6.478], [3.915, 1.182, 2.401], [4.655, 5.758, 0.691], [9.672, 7.45, 9.229], [9.634, 1.154, 8.534], [3.242, 8.391, 4.784], [5.378, 9.132, 3.461], [3.28, 0.139, 0.152], [10.998, 3.612, 3.853], [1.633, 3.563, 8.44], [6.055, 1.337, 7.399], [8.694, 3.175, 2.781], [2.385, 8.092, 7.433], [10.981, 3.111, 1.333], [5.577, 9.737, 7.199], [7.155, 7.637, 7.589], [2.928, 10.027, 8.864], [6.81, 5.243, 2.268], [7.632, 10.531, 8.642], [4.619, 4.07, 2.767], [0.606, 9.668, 3.437], [9.629, 10.006, 10.182], [5.2, 6.034, 8.48], [7.124, 4.057, 7.095], [7.885, 8.181, 2.342], [8.203, 1.22, 10.706], [10.304, 7.953, 0.721], [3.105, 7.517, 9.923], [2.791, 3.723, 4.539], [7.422, 9.228, 5.438], [9.853, 9.635, 5.238], [1.447, 4.815, 10.722], [7.928, 10.787, 3.629], [4.653, 6.629, 3.21], [0.828, 8.756, 9.634], [5.142, 4.771, 5.408], [2.171, 10.406, 6.193], [7.766, 5.772, 9.357], [10.218, 7.383, 3.695], [2.629, 1.971, 6.582], [9.3, 5.658, 7.271], [1.614, 1.01, 4.304], [2.486, 2.675, 0.803], [5.271, 10.957, 9.513], [6.349, 2.208, 1.3], [5.249, 2.344, 4.352], [0.874, 8.062, 5.607], [8.701, 4.971, 4.971], [4.333, 3.614, 7.764], [3.279, 1.634, 9.073], [9.358, 5.585, 2.288]], "Si": [[0.836, 4.778, 9.198], [2.32, 8.852, 6.003], [2.947, 2.734, 7.973], [10.85, 8.675, 4.457], [9.711, 1.532, 6.972], [10.221, 2.674, 2.704], [8.565, 4.417, 6.486], [6.146, 10.949, 8.158], [3.698, 0.19, 9.635], [7.23, 2.524, 10.987], [4.46, 3.733, 4.448], [4.692, 7.901, 4.21], [2.3, 8.56, 9.047], [1.482, 4.391, 3.944], [1.412, 3.86, 1.021], [2.805, 1.143, 1.291], [0.736, 0.269, 3.167], [1.648, 0.907, 5.911], [10.345, 8.541, 10.229], [9.309, 5.914, 8.871], [5.2, 5.503, 2.16], [8.466, 10.474, 5.104], [8.773, 0.223, 9.561], [6.402, 8.544, 6.502], [8.17, 4.459, 1.893], [6.632, 6.816, 8.886]]}}, "structure_relaxed_by_dft": {"cubic_cell_side_angstrom": 10.98, "positions_angstrom": {"Al": [[10.019, 5.513, 4.066], [7.042, 9.346, 3.142], [1.419, 6.338, 6.553], [9.354, 7.384, 2.014], [5.244, 2.189, 2.617], [4.497, 5.266, 6.947], [4.558, 6.715, 10.247], [6.075, 2.947, 7.975]], "O": [[8.585, 0.718, 6.084], [10.201, 4.702, 9.49], [6.384, 2.88, 9.665], [5.469, 7.538, 5.58], [2.978, 5.762, 6.423], [1.4, 0.475, 1.738], [9.522, 3.105, 6.658], [0.904, 6.029, 8.181], [0.755, 5.552, 4.913], [1.711, 4.779, 2.382], [6.031, 7.649, 10.095], [8.114, 3.844, 0.402], [10.308, 1.109, 3.109], [0.179, 1.073, 6.471], [3.897, 1.172, 2.424], [4.642, 5.713, 0.669], [9.635, 7.434, 9.219], [9.605, 1.172, 8.523], [3.234, 8.38, 4.746], [5.379, 9.111, 3.418], [3.285, 0.134, 0.166], [10.967, 3.616, 3.853], [1.634, 3.559, 8.434], [6.025, 1.326, 7.379], [8.662, 3.163, 2.788], [2.392, 8.072, 7.407], [10.958, 3.106, 1.34], [5.554, 9.697, 7.198], [7.138, 7.603, 7.566], [2.94, 10.003, 8.843], [6.79, 5.233, 2.258], [7.625, 10.505, 8.61], [4.61, 4.045, 2.766], [0.607, 9.647, 3.419], [9.616, 9.986, 10.166], [5.176, 6.016, 8.469], [7.109, 4.04, 7.088], [7.893, 8.17, 2.312], [8.172, 1.194, 10.703], [10.32, 7.927, 0.717], [3.092, 7.49, 9.901], [2.786, 3.703, 4.539], [7.406, 9.221, 5.436], [9.832, 9.621, 5.223], [1.437, 4.82, 10.712], [7.905, 10.775, 3.608], [4.626, 6.606, 3.19], [0.822, 8.744, 9.577], [5.138, 4.776, 5.399], [2.178, 10.389, 6.175], [7.738, 5.75, 9.35], [10.2, 7.363, 3.683], [2.636, 1.977, 6.567], [9.273, 5.655, 7.255], [1.614, 1.019, 4.287], [2.494, 2.683, 0.811], [5.277, 10.934, 9.512], [6.324, 2.209, 1.307], [5.247, 2.332, 4.365], [0.876, 8.047, 5.591], [8.666, 4.972, 4.954], [4.33, 3.606, 7.753], [3.273, 1.628, 9.064], [9.343, 5.567, 2.277]], "Si": [[0.83, 4.773, 9.186], [2.328, 8.837, 5.979], [2.945, 2.73, 7.964], [10.828, 8.658, 4.445], [9.697, 1.54, 6.955], [10.191, 2.668, 2.709], [8.543, 4.412, 6.465], [6.132, 10.915, 8.141], [3.701, 0.187, 9.625], [7.212, 2.509, 10.971], [4.455, 3.722, 4.451], [4.685, 7.888, 4.176], [2.302, 8.538, 9.017], [1.481, 4.39, 3.955], [1.413, 3.863, 1.032], [2.802, 1.147, 1.296], [0.73, 0.272, 3.155], [1.656, 0.911, 5.895], [10.332, 8.523, 10.203], [9.279, 5.897, 8.856], [5.178, 5.478, 2.147], [8.441, 10.461, 5.088], [8.757, 0.222, 9.544], [6.388, 8.52, 6.482], [8.148, 4.445, 1.89], [6.614, 6.8, 8.87]]}}, "run_times": ["melt and quench on the learned potential PET-MAD-S 1.6, 6 runs (98 atoms): 2,923 to 3,448 s each on 4 vCPUs (Intel Xeon).", "r²SCAN+rVV10 relaxation in VASP, 6 runs (98 atoms): 267 to 419 s each on 16 vCPUs (AMD EPYC, Intel Xeon).", "r²SCAN response to a field in VASP, 4 runs (98 atoms): 733 to 1,367 s each on 16 vCPUs (AMD EPYC, Intel Xeon).", "r²SCAN+rVV10 force constants in VASP, 4 runs (98 atoms): 367 to 685 s each on 16 vCPUs (AMD EPYC, Intel Xeon).", "r²SCAN+rVV10 elastic constants in VASP, 6 runs (98 atoms): 720 to 1,055 s each on 16 vCPUs (AMD EPYC, Intel Xeon).", "HSE06 levels in VASP, 4 runs (98 atoms): 103 to 165 s each on 16 vCPUs (AMD EPYC, Intel Xeon).", "r²SCAN optical spectrum in VASP, 4 runs (98 atoms): 388 to 696 s each on 16 vCPUs (AMD EPYC, Intel Xeon).", "r²SCAN response to a field in VASP (again, by damped steps, as the Born charges had missed their sum rule), 3 runs (98 atoms): 892 to 2,773 s each on 16 vCPUs (AMD EPYC, Intel Xeon)."]}